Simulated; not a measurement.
{"material": "AuGa₂ on α-Ga₂O₃(0001)", "family": "contacts to zinc oxide and gallium oxide", "design": {"semiconductor": "alpha-Ga2O3", "face": "(0001)", "contact": "AuGa2"}, "name": "AuGa₂ on α-Ga₂O₃(0001)", "semiconductor": "alpha-Ga2O3", "semiconductor_face": "(0001)", "contact": "AuGa2", "contact_structure": "fluorite type", "contact_space_group": "Fm-3m", "spin": "none, so any magnetic order is left out", "terminating_element": null, "segregated_element": null, "method": "Periodic cells of alternating semiconductor and contact, each with two interfaces and its own orientation of the contact, which takes the strain. The learned potential PET-MAD chose each cell's endings and arrangement. Our DFT code then relaxed all but the semiconductor's middle in r²SCAN (PAW, 480 eV). A barrier joins r²SCAN's Fermi level to the bulk's HSE06 band edges through the electrostatic potential in that middle, with spin–orbit coupling in the valence edge. It and the interface energy are means of the cell's two interfaces. The interface energy is against the bulk semiconductor and the strained contact, whose strain energy is the learned potential's, at the chemical potentials given, which are in the middle of any range that is left free, and against the pure element for any added atoms. That with no reservoir has each cell at the potentials that favour it least, of those that the two crystals allow. A relaxation has settled once its forces are under 0.12 eV/Å and the next step promises under 0.03 eV, or once they are under 0.35 eV/Å and two steps have gained under 0.03 eV.", "check_against_measurements": {"summary": "This method failed its comparison with measurements on such contacts. Against published electron barriers of 28 contacts on ZnO and β-Ga₂O₃, it was 0.57 eV off (root mean square), and 0.28 eV too low on average. The difference between two contacts was 0.75 eV off, which is worse than the 0.25 eV of predicting none, as it makes barriers vary with the metal far more than measured ones do. Compounds and interface energies are unchecked. That comparison came before the search was made to favour stoichiometric faces, and a rerun of most of its cases was still worse than predicting none. The calculated gaps of ZnO and β-Ga₂O₃ are only 2.50 and 4.19 eV, against a measured 3.35 (as quoted in Allen's thesis, University of Canterbury, 2008) and 4.88 (as quoted by Mock et al., Physical Review B 96, 245205, 2017), so hole barriers are probably too low. So these values are this method's, and aren't known to be a real contact's.", "properties": {}}, "notes": ["with one cell, the barrier is that of the arrangement found, and another search could give a different one", "every interface is clean and at 0 K; the search lets the outer 3 to 4 Å of each crystal mix, which for a reactive metal can take up most or all of the contact, as that may be only 11 Å thick", "the search is short and can miss the lowest arrangement, and the barriers have no image lowering or band bending", "the k-mesh is shifted to leave out the zone's centre, so states at a band's very edge aren't sampled; a negative barrier means that the Fermi level lies in the band, and its size is rough", "VASP supplied the band edges' small steps from the k-mesh to the true extrema, and the spin–orbit shift", "in choosing the cells, any more or less O than a stoichiometric face has was priced at whichever end of the semiconductor's range of chemical potentials favours it least"], "electron_barrier_eV": 0.9, "hole_barrier_eV": 3.72, "hse06_band_gap_eV": 4.62, "interface_energy_J_per_m2": 1.12, "interface_energy_with_no_reservoir_J_per_m2": 1.16, "values_are": "means over the cells", "cells_without_a_result": 0, "barrier_standard_error_eV": 0.27, "barrier_standard_error_is": "from the 0.27 eV by which such a contact's cells usually scatter", "chemical_potentials_against_the_elements_eV": {"Ga": -0.17, "O": -3.34, "Au": -0.34}, "cells": [{"contact_face": "(111)", "contact_strains_percent": [0.1, 0.1], "area_angstrom2": 64.5, "formula": "Au12Ga86O90", "electron_barrier_eV": 0.9, "hole_barrier_eV": 3.72, "interface_energy_J_per_m2": 1.12, "k_mesh": [4, 4, 1], "largest_force_eV_per_angstrom": 0.081, "relaxation_settled": true, "thickest_mixed_layer_angstrom": 0.0, "contact_atoms": 42, "contact_atoms_over_3.6_angstrom_from_the_semiconductors": 22, "structure_from_the_learned_potential": {"lattice_angstrom": [[0.0, 8.633, 0.0], [-7.476, -4.317, 0.0], [-1.139, 2.213, 34.142]], "species": ["Au", "Ga", "Ga", "Ga", "Au", "Au", "Au", "Ga", "Ga", "Ga", "Ga", "Ga", "O", "O", "O", "O", "O", "O", "O", "O", "O", "Ga", "Ga", "Ga", "Ga", "Ga", "Ga", "O", "O", "O", "O", "O", "O", "O", "O", "O", "Ga", "Ga", "Ga", "Ga", "Ga", "Ga", "O", "O", "O", "O", "O", "O", "O", "O", "O", "Ga", "Ga", "Ga", "Ga", "Ga", "Ga", "O", "O", "O", "O", "O", "O", "O", "O", "O", "Ga", "Ga", "Ga", "Ga", "Ga", "Ga", "O", "O", "O", "O", "O", "O", "O", "O", "O", "Ga", "Ga", "Ga", "Ga", "Ga", "Ga", "O", "O", "O", "O", "O", "O", "O", "O", "O", "Ga", "Ga", "Ga", "Ga", "Ga", "Ga", "O", "O", "O", "O", "O", "O", "O", "O", "O", "Ga", "Ga", "Ga", "Ga", "Ga", "Ga", "O", "O", "O", "O", "O", "O", "O", "O", "O", "Ga", "Ga", "Ga", "Ga", "Ga", "Ga", "O", "O", "O", "O", "O", "O", "O", "O", "O", "Ga", "Ga", "Ga", "Ga", "Ga", "Ga", "O", "O", "O", "O", "O", "O", "O", "O", "O", "Ga", "Ga", "Ga", "Ga", "Ga", "Au", "Au", "Au", "Ga", "Ga", "Ga", "Au", "Ga", "Ga", "Ga", "Ga", "Ga", "Ga", "Ga", "Ga", "Au", "Au", "Au", "Au", "Ga", "Ga", "Ga", "Ga", "Ga", "Ga", "Ga", "Ga"], "cartesian_positions_angstrom": [[-2.534, 1.423, -12.64], [-3.891, -0.751, -11.963], [-7.448, -3.007, -11.999], [-3.763, 3.684, -11.971], [-2.3, 5.857, -12.178], [-6.33, 3.289, -12.189], [-6.481, -0.621, -12.149], [-7.475, 1.441, -10.53], [-2.494, 1.437, -10.181], [-2.617, 7.014, -9.748], [-7.264, -1.455, -9.742], [-5.052, 3.067, -9.747], [-0.797, 7.059, -9.112], [-0.735, 4.417, -9.114], [-5.937, 1.471, -9.116], [-3.24, 0.085, -9.043], [-0.934, 1.456, -9.065], [-3.268, 2.737, -9.001], [-5.658, -1.482, -8.916], [-5.855, 4.459, -8.92], [-3.43, 5.633, -8.914], [-0.039, 8.608, -8.129], [-4.984, 0.042, -8.123], [-2.447, 4.292, -8.117], [-4.983, -2.884, -7.714], [0.002, 5.755, -7.596], [-2.501, 1.444, -7.414], [-1.696, 3.008, -6.778], [-1.528, -0.027, -6.788], [-4.252, 1.332, -6.771], [-4.217, -1.302, -6.74], [-6.505, 0.031, -6.758], [-3.999, 4.3, -6.735], [-6.746, 2.982, -6.757], [-1.701, 5.618, -6.754], [-6.732, -3.005, -6.74], [0.042, 2.879, -5.901], [-2.508, -1.473, -5.903], [-5.009, 2.91, -5.899], [-4.977, -0.009, -5.296], [-7.473, -4.306, -5.299], [-2.502, 4.315, -5.294], [-3.239, -0.119, -4.509], [-0.769, 1.57, -4.51], [-3.466, 2.864, -4.509], [-5.742, 4.187, -4.493], [-3.248, 5.884, -4.492], [-5.962, -1.439, -4.494], [-0.755, 4.184, -4.507], [-5.739, 1.57, -4.508], [-0.982, 7.195, -4.512], [-2.492, 1.439, -3.657], [-4.984, -2.878, -3.657], [0.0, 5.755, -3.657], [0.0, 2.878, -3.064], [-2.492, -1.439, -3.064], [-4.984, 2.878, -3.064], [-6.72, 0.128, -2.24], [-1.736, 2.75, -2.24], [-6.498, -2.878, -2.24], [-1.736, 0.128, -2.24], [-4.228, -1.567, -2.24], [-1.513, 5.755, -2.24], [-4.228, 4.445, -2.24], [-6.72, 2.75, -2.24], [-4.005, 1.439, -2.24], [-4.984, 0.0, -1.417], [-7.476, -4.316, -1.417], [-2.492, 4.316, -1.417], [-2.492, 1.439, -0.823], [-4.984, 5.755, -0.823], [-7.476, 1.439, -0.823], [-0.757, 1.311, 0.0], [-5.741, -1.311, 0.0], [-0.979, 4.316, 0.0], [-3.249, 5.627, 0.0], [-0.757, 7.322, 0.0], [-3.471, 0.0, 0.0], [-5.741, 1.311, 0.0], [-3.249, 3.006, 0.0], [-5.963, 4.316, 0.0], [0.0, 2.878, 0.823], [-2.492, -1.439, 0.823], [-4.984, 2.878, 0.823], [-4.984, 0.0, 1.417], [-7.476, -4.316, 1.417], [-2.492, 4.316, 1.417], [-4.228, 1.567, 2.24], [-6.72, -0.128, 2.24], [-4.005, -1.439, 2.24], [-6.72, -2.75, 2.24], [-1.736, -0.128, 2.24], [-6.498, 2.878, 2.24], [-1.736, 5.884, 2.24], [-4.228, 4.188, 2.24], [-1.513, 2.878, 2.24], [-2.492, 1.439, 3.064], [-4.984, -2.878, 3.064], [0.0, 5.755, 3.064], [0.0, 2.878, 3.657], [-2.492, -1.439, 3.657], [-4.984, 2.878, 3.657], [-5.744, -1.57, 4.499], [-3.247, 0.126, 4.504], [-5.963, 1.443, 4.504], [-0.76, 7.063, 4.503], [-5.738, 4.444, 4.498], [-0.976, 1.441, 4.504], [-3.252, 2.75, 4.504], [-0.752, 4.443, 4.503], [-3.471, 5.76, 4.498], [-4.989, -0.002, 5.299], [-7.473, -4.32, 5.298], [-2.491, 4.322, 5.297], [-2.492, 1.439, 5.893], [-4.985, -2.878, 5.887], [0.0, 5.755, 5.909], [-4.228, 1.311, 6.738], [-1.513, -0.001, 6.738], [-1.734, 3.007, 6.738], [-6.72, 3.01, 6.754], [-6.494, -0.003, 6.757], [-1.738, 5.626, 6.754], [-4.239, -1.323, 6.752], [-6.704, -3.009, 6.754], [-4.01, 4.332, 6.752], [-2.502, -1.428, 7.535], [-0.004, 2.864, 7.538], [-4.971, 2.881, 7.534], [-4.968, 0.036, 8.139], [-0.041, -0.002, 8.139], [-2.467, 4.284, 8.136], [-3.259, -0.138, 8.98], [-0.742, 1.567, 8.984], [-3.476, 2.895, 8.978], [-0.968, 7.162, 9.001], [-0.732, 4.211, 9.002], [-5.773, 1.577, 9.0], [-5.949, -1.41, 9.03], [-3.223, 5.86, 9.019], [-5.778, 4.187, 9.024], [-4.976, -2.88, 9.646], [-7.476, 1.438, 9.836], [-2.494, 1.444, 9.953], [-2.491, 7.151, 10.36], [-7.439, -1.417, 10.367], [-5.025, 2.903, 10.358], [-1.818, 0.042, 11.154], [-1.62, 2.731, 11.166], [-4.045, 1.559, 11.158], [-4.237, -1.527, 11.28], [-6.542, -2.898, 11.309], [-4.2, 4.447, 11.263], [-1.533, 5.727, 11.365], [-6.684, 0.132, 11.359], [-6.738, 2.777, 11.358], [-0.213, 0.011, 11.978], [-4.863, 0.175, 11.978], [-2.411, 4.13, 11.986], [-4.981, 5.759, 12.417], [0.002, 5.758, 12.772], [-1.001, 7.825, 14.381], [-5.2, 1.324, 14.411], [-1.193, 3.891, 14.436], [-3.594, -0.688, 14.187], [-0.037, 1.575, 14.222], [-3.756, 3.5, 14.197], [-4.959, -2.862, 14.875], [-6.318, -0.667, 15.636], [-2.477, 1.471, 15.536], [-6.168, 3.467, 15.567], [-2.362, 5.894, 15.581], [-1.17, -0.674, 17.175], [-4.943, -2.861, 17.429], [-1.221, 3.674, 17.25], [-4.954, 1.418, 17.245], [-2.414, 5.853, 18.201], [-6.216, 3.552, 18.182], [-2.42, 1.463, 18.12], [-6.216, -0.694, 18.258], [0.058, 1.415, 19.126], [-3.68, -0.645, 19.13], [0.019, 5.76, 19.199], [-3.687, 3.635, 18.948], [-2.462, 5.935, 20.816], [-6.27, 3.521, 20.795], [-2.33, 1.441, 20.744], [-6.15, -0.707, 20.838]]}, "structure_relaxed_in_r2scan": {"lattice_angstrom": [[0.0, 8.633, 0.0], [-7.476, -4.317, 0.0], [-1.212, 2.071, 34.164]], "species": ["Au", "Ga", "Ga", "Ga", "Au", "Au", "Au", "Ga", "Ga", "Ga", "Ga", "Ga", "O", "O", "O", "O", "O", "O", "O", "O", "O", "Ga", "Ga", "Ga", "Ga", "Ga", "Ga", "O", "O", "O", "O", "O", "O", "O", "O", "O", "Ga", "Ga", "Ga", "Ga", "Ga", "Ga", "O", "O", "O", "O", "O", "O", "O", "O", "O", "Ga", "Ga", "Ga", "Ga", "Ga", "Ga", "O", "O", "O", "O", "O", "O", "O", "O", "O", "Ga", "Ga", "Ga", "Ga", "Ga", "Ga", "O", "O", "O", "O", "O", "O", "O", "O", "O", "Ga", "Ga", "Ga", "Ga", "Ga", "Ga", "O", "O", "O", "O", "O", "O", "O", "O", "O", "Ga", "Ga", "Ga", "Ga", "Ga", "Ga", "O", "O", "O", "O", "O", "O", "O", "O", "O", "Ga", "Ga", "Ga", "Ga", "Ga", "Ga", "O", "O", "O", "O", "O", "O", "O", "O", "O", "Ga", "Ga", "Ga", "Ga", "Ga", "Ga", "O", "O", "O", "O", "O", "O", "O", "O", "O", "Ga", "Ga", "Ga", "Ga", "Ga", "Ga", "O", "O", "O", "O", "O", "O", "O", "O", "O", "Ga", "Ga", "Ga", "Ga", "Ga", "Au", "Au", "Au", "Ga", "Ga", "Ga", "Au", "Ga", "Ga", "Ga", "Ga", "Ga", "Ga", "Ga", "Ga", "Au", "Au", "Au", "Au", "Ga", "Ga", "Ga", "Ga", "Ga", "Ga", "Ga", "Ga"], "cartesian_positions_angstrom": [[-2.504, 1.402, -12.653], [-3.886, -0.733, -11.987], [-7.44, -2.975, -12.003], [-3.717, 3.657, -12.01], [-2.325, 5.853, -12.153], [-6.266, 3.341, -12.168], [-6.497, -0.572, -12.064], [-7.483, 1.445, -10.588], [-2.497, 1.425, -10.186], [-2.605, 7.014, -9.753], [-7.283, -1.44, -9.723], [-5.074, 3.057, -9.744], [-0.791, 7.069, -9.076], [-0.749, 4.422, -9.043], [-5.94, 1.47, -9.052], [-3.235, 0.087, -8.999], [-0.961, 1.464, -9.0], [-3.278, 2.744, -8.996], [-5.682, -1.479, -8.868], [-5.852, 4.454, -8.884], [-3.428, 5.654, -8.878], [-0.042, 8.604, -8.113], [-4.984, 0.048, -8.108], [-2.455, 4.292, -8.106], [-4.986, -2.879, -7.704], [-0.001, 5.75, -7.616], [-2.492, 1.438, -7.437], [-1.713, 3.001, -6.74], [-1.528, -0.021, -6.746], [-4.234, 1.33, -6.74], [-4.22, -1.304, -6.706], [-6.505, 0.04, -6.714], [-4.004, 4.303, -6.71], [-6.753, 2.977, -6.722], [-1.698, 5.614, -6.717], [-6.732, -3.006, -6.708], [0.037, 2.884, -5.899], [-2.504, -1.475, -5.9], [-5.011, 2.904, -5.901], [-4.978, -0.01, -5.297], [-7.473, -4.307, -5.299], [-2.502, 4.315, -5.296], [-3.244, -0.122, -4.483], [-0.765, 1.567, -4.485], [-3.467, 2.87, -4.484], [-5.744, 4.185, -4.474], [-3.246, 5.881, -4.472], [-5.964, -1.436, -4.472], [-0.759, 4.182, -4.481], [-5.735, 1.568, -4.483], [-0.982, 7.199, -4.483], [-2.492, 1.439, -3.657], [-4.984, -2.878, -3.657], [0.0, 5.755, -3.657], [0.0, 2.878, -3.064], [-2.492, -1.439, -3.064], [-4.984, 2.878, -3.064], [-6.72, 0.128, -2.24], [-1.736, 2.75, -2.24], [-6.498, -2.878, -2.24], [-1.736, 0.128, -2.24], [-4.228, -1.567, -2.24], [-1.513, 5.755, -2.24], [-4.228, 4.445, -2.24], [-6.72, 2.75, -2.24], [-4.005, 1.439, -2.24], [-4.984, 0.0, -1.417], [-7.476, -4.316, -1.417], [-2.492, 4.316, -1.417], [-2.492, 1.439, -0.823], [-4.984, 5.755, -0.823], [-7.476, 1.439, -0.823], [-0.757, 1.311, 0.0], [-5.741, -1.311, 0.0], [-0.979, 4.316, 0.0], [-3.249, 5.627, 0.0], [-0.757, 7.322, 0.0], [-3.471, 0.0, 0.0], [-5.741, 1.311, 0.0], [-3.249, 3.006, 0.0], [-5.963, 4.316, 0.0], [0.0, 2.878, 0.823], [-2.492, -1.439, 0.823], [-4.984, 2.878, 0.823], [-4.984, 0.0, 1.417], [-7.476, -4.316, 1.417], [-2.492, 4.316, 1.417], [-4.228, 1.567, 2.24], [-6.72, -0.128, 2.24], [-4.005, -1.439, 2.24], [-6.72, -2.75, 2.24], [-1.736, -0.128, 2.24], [-6.498, 2.878, 2.24], [-1.736, 5.884, 2.24], [-4.228, 4.188, 2.24], [-1.513, 2.878, 2.24], [-2.492, 1.439, 3.064], [-4.984, -2.878, 3.064], [0.0, 5.755, 3.064], [0.0, 2.878, 3.657], [-2.492, -1.439, 3.657], [-4.984, 2.878, 3.657], [-5.741, -1.566, 4.476], [-3.25, 0.129, 4.482], [-5.964, 1.441, 4.482], [-0.757, 7.066, 4.481], [-5.741, 4.446, 4.476], [-0.977, 1.439, 4.482], [-3.248, 2.753, 4.482], [-0.754, 4.446, 4.482], [-3.471, 5.756, 4.476], [-4.988, -0.001, 5.303], [-7.472, -4.318, 5.303], [-2.491, 4.323, 5.303], [-2.491, 1.443, 5.897], [-4.984, -2.875, 5.887], [0.001, 5.758, 5.91], [-4.23, 1.317, 6.712], [-1.511, 0.002, 6.713], [-1.731, 3.013, 6.716], [-6.714, 3.016, 6.722], [-6.494, -0.002, 6.725], [-1.742, 5.631, 6.724], [-4.232, -1.315, 6.72], [-6.709, -3.002, 6.722], [-4.008, 4.329, 6.722], [-2.5, -1.422, 7.535], [-0.002, 2.87, 7.539], [-4.97, 2.885, 7.536], [-4.972, 0.042, 8.14], [-0.035, -0.002, 8.139], [-2.462, 4.297, 8.141], [-3.256, -0.13, 8.945], [-0.74, 1.572, 8.949], [-3.47, 2.898, 8.95], [-0.969, 7.159, 8.954], [-0.72, 4.223, 8.963], [-5.777, 1.586, 8.956], [-5.948, -1.413, 8.986], [-3.24, 5.87, 8.978], [-5.761, 4.2, 8.98], [-4.982, -2.87, 9.675], [-7.474, 1.45, 9.861], [-2.488, 1.447, 9.944], [-2.49, 7.153, 10.346], [-7.432, -1.402, 10.355], [-5.019, 2.909, 10.346], [-1.792, 0.048, 11.107], [-1.623, 2.747, 11.128], [-4.045, 1.548, 11.118], [-4.24, -1.519, 11.235], [-6.515, -2.897, 11.245], [-4.195, 4.457, 11.239], [-1.534, 5.734, 11.294], [-6.681, 0.13, 11.318], [-6.724, 2.781, 11.284], [-0.192, 0.008, 11.962], [-4.87, 0.188, 11.992], [-2.396, 4.149, 11.984], [-4.974, 5.78, 12.426], [0.01, 5.764, 12.847], [-0.973, 7.805, 14.305], [-5.148, 1.371, 14.396], [-1.216, 3.877, 14.414], [-3.583, -0.672, 14.218], [-0.028, 1.57, 14.245], [-3.762, 3.567, 14.252], [-4.965, -2.804, 14.893], [-6.301, -0.58, 15.656], [-2.446, 1.473, 15.504], [-6.167, 3.526, 15.588], [-2.334, 5.916, 15.573], [-1.181, -0.753, 17.123], [-5.0, -2.902, 17.457], [-1.256, 3.616, 17.194], [-4.966, 1.323, 17.257], [-2.451, 5.831, 18.203], [-6.211, 3.494, 18.2], [-2.377, 1.41, 18.091], [-6.286, -0.718, 18.316], [0.065, 1.389, 19.212], [-3.7, -0.637, 19.149], [-0.01, 5.758, 19.28], [-3.663, 3.595, 18.948], [-2.513, 5.779, 20.816], [-6.342, 3.391, 20.829], [-2.379, 1.248, 20.752], [-6.239, -0.803, 20.901]]}}], "run_times": ["structure search with the learned potential PET-MAD (188 atoms): 1,132 s on 16 vCPUs (AMD EPYC).", "r²SCAN relaxation in our DFT code (188 atoms): 291 s on 16 vCPUs (AMD EPYC).", "r²SCAN single point in our DFT code (188 atoms): 1,574 s on 16 vCPUs (AMD EPYC)."]}